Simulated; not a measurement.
{"formula": "MgHg2Se3", "space_group": "Imm2", "property": "point defect", "of": {"defect": "Li on Mg's site"}, "method": {"name": "HSE06 supercell at one k-point, with the atoms held where r²SCAN+rVV10 left them after a search in PBEsol, and corrected for its size", "program": "VASP 6.6.1, with our DFT code for the band gap and the permittivities, and pydefect 0.10.1 for the correction"}, "notes": ["Only the nearest neighbours are listed, so longer bonds may be left out.", "A shallow level's depth isn't the hybrid's own, since the model takes its mass and permittivity from the study in r²SCAN."], "caution": "Some of these results are doubtful; see the notes after them.", "values": {"host_band_gap_eV": 0.97, "stable_charges": [0, -1], "transition_levels": [{"charges": "0/-1", "above_valence_band_eV": 0.03, "below_conduction_band_eV": 0.94, "kind": "shallow acceptor"}]}, "structure": {"cell": {"a": 4.314, "b": 12.865, "c": 6.041}, "sites": [["Mg", "2a", 0, 0, 0], ["Hg", "4d", 0, 0.3343, 0.0058], ["Se", "2b", 0, 0.5, 0.2712], ["Se", "4d", 0, 0.1619, 0.2479]], "relaxed_in": "r²SCAN+rVV10", "starting_structure": "a calculated one from the Alexandria database"}, "ground_state": {"method": "r²SCAN+rVV10", "program": "our DFT code", "energy_above_hull_meV_per_atom": 36, "magnetic_order": "none"}, "notes_on_the_results": {"notes": ["Charges from +1 to −1 were calculated, in a supercell of 48 atoms whose images lie 10.5 Å apart. There, at one mean-value k-point, away from Γ, VASP relaxed ten defect structures with PBEsol, and then, with r²SCAN+rVV10, the best at each charge that the defect held. A relaxation stops, often at its first step in the second functional, once it is predicted to gain under 4 meV more in the first or 8 meV in the second, and that gain is counted. One that runs out of steps may have up to 50 meV left. The size correction (after Kumagai and Oba) uses a static permittivity of 14.3 to 16.9 by axis, from our DFT code's perturbation theory with r²SCAN. That functional gives this crystal a direct gap of only 0.53 eV, so the permittivity is a rough one, from a coarse k-mesh that avoids the points of high symmetry.", "VASP then ran HSE06 on two of the defect's structures and on the perfect cell, with the atoms held. Those are the states that were stable in r²SCAN or might become so, and the hybrid hasn't tested any other charge. The valence-band top is the perfect cell's highest level, moved by r²SCAN's step from its k-point to the true top, and the gap of 1.0 eV is HSE06's by our DFT code. These values leave out spin–orbit coupling, which narrows the ground state's gap by 0.08 eV.", "As the Fermi level rises through the gap, the defect's charge goes from 0 to −1. (0/−1) is shallow: no deeper state of its hole was found, and a hydrogen-like model with a calculated band mass of 0.51 free-electron masses binds it by roughly 0.03 eV. No positive state was found to be stable in the gap.", "Counting from the valence-band top, the study from r²SCAN+rVV10's energies, in the same gap, has (0/−1) shallow, about 0.03 eV from the valence-band top by a hydrogen-like model.", "At a charge of −1, it has 4 Se at 2.49 Å, where Mg had 4 Se at 2.56 Å.", "In HSE06 some of the charge is in a band at a charge of 0, so that state is left out.", "These further numbers aren't settled. A state at a charge of 0 isn't counted, since some of the charge is in a band. If it is counted, then by HSE06's own states, at 0 and −1, (0/−1) lies 0.04 eV inside the valence band. The energy of so spread a hole depends on the cell. At its one k-point, the perfect crystal's highest filled level lies 0.31 eV below the valence-band top, and the hole gains up to 0.10 eV by exchange with itself.", "The remaining notes are on the crystal's structure and ground state.", "In r²SCAN+rVV10, a gap as narrow as this crystal's is often half the real one, or less."], "on_the_method": {"known_error": "Only two deep acceptors' levels were checked, which were 0.06 and 0.13 eV deeper than measured."}}, "run_times": {"this_property": ["Our DFT code, r²SCAN single point, 2 runs (6 atoms): 7 s (72 k-points) and 12 s (240 k-points) on 4 vCPUs (Intel Xeon 6975P-C).", "Our DFT code, r²SCAN single point with band energies, 2 runs (6 atoms, 135 k-points): 13 s (bands at 4 k-points) and 34 s (bands at 136 k-points) on 4 vCPUs.", "Our DFT code, HSE06 single point (6 atoms, 135 k-points): 59 s on 16 vCPUs (AMD EPYC).", "Our DFT code, r²SCAN single point with band energies (6 atoms, 135 k-points, bands at 4 k-points): 7 s on 4 vCPUs (AMD EPYC).", "Our DFT code, r²SCAN DFPT permittivity and Born charges with their ground state (6 atoms, 48 k-points): 3.3 min on 4 vCPUs (Intel Xeon 6975P-C).", "Our DFT code, r²SCAN DFPT Γ-point phonons with their ground state (6 atoms, 48 k-points): 7.2 min on 4 vCPUs (AMD EPYC).", "pydefect, finite-size charge corrections, 10 runs: 2 to 4 s each on 4 vCPUs (AMD EPYC), summing to 27 s.", "Its runs, timed or not, include those on the perfect crystal, and the semilocal search for the defect's structures."]}}